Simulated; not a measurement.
{"formula": "TlBa6I5", "space_group": "C2/m", "property": "relaxed structure and formation energy", "method": {"name": "r²SCAN+rVV10", "program": "dft"}, "notes": ["A learned potential took the relaxation's first steps, and DFT finished it. No distortion of lower symmetry was looked for, except any that an order of spins or orbitals brings, so the crystal may be unstable against one.", "The values with spin–orbit coupling rest on a further run, with no atom moved. All the others leave it out.", "The hull is built from a list of measured and predicted phases of these elements, in the same method. Most of those were relaxed by a learned potential and then loosely by DFT, which in a few left the potential's cell as it was.", "Without spin–orbit coupling, which lowers free atoms of Tl, Pb, Bi and Po, the cohesive energy is too high.", "The states at the Fermi level are averaged over about 0.1 eV.", "A label such as Ba1 counts that element's sites, in the structure's order.", "Our list of phases has no other structure of this formula, so none was compared."], "structure": {"cell": {"a": 8.692, "b": 14.841, "c": 8.534, "beta": 109.12}, "sites": [["Tl", "2a", 0, 0, 0], ["Ba", "4i", 0.2338, 0, 0.7536], ["Ba", "8j", 0.2375, 0.1596, 0.2376], ["I", "2d", 0, 0.5, 0.5], ["I", "4g", 0, 0.3361, 0], ["I", "4h", 0, 0.1756, 0.5]], "relaxed_in": "r²SCAN+rVV10", "before_relaxation": {"source": "a calculated one from the Alexandria database", "space_group": "C2/m", "cell": {"a": 8.842, "b": 15.118, "c": 8.689, "beta": 109.13}, "sites": [["Tl", "2a", 0, 0, 0], ["Ba", "4i", 0.2321, 0, 0.7553], ["Ba", "8j", 0.2356, 0.1584, 0.2355], ["I", "2d", 0, 0.5, 0.5], ["I", "4g", 0, 0.3363, 0], ["I", "4h", 0, 0.1758, 0.5]]}}, "values": {"formation_energy_eV_per_atom": -1.455, "energy_above_hull_meV_per_atom": 0, "cohesive_energy_eV_per_atom": 3.37, "band_gap_eV": 0.0, "states_at_fermi_level_per_eV_per_atom": 0.42, "unenhanced_sommerfeld_coefficient_mJ_per_K2_per_mol_of_atoms": 0.98, "density_g_per_cm3": 5.31, "volume_Å3_per_atom": 43.34, "magnetic_order": "none", "formation_energy_with_spin_orbit_eV_per_atom": -1.456, "band_gap_with_spin_orbit_eV": 0.0, "states_at_fermi_level_with_spin_orbit_per_eV_per_atom": 0.44, "dimensions_of_bonding": 3, "is_polar": false, "nearest_neighbours_Å": {"Tl–Ba": 3.35, "Ba–I": 3.51}, "neighbours": {"Tl": "6 Ba (4 at 3.35 and 2 at 3.37 Å) [octahedron]", "Ba1": "1 Tl at 3.37 Å and 5 I (2 at 3.54, 2 at 3.57 and 1 at 3.65 Å)", "Ba2": "1 Tl at 3.35 Å and 5 I at 3.51 to 3.59 Å", "I1": "6 Ba (4 at 3.53 and 2 at 3.65 Å)", "I2": "6 Ba (2 at 3.51, 2 at 3.53 and 2 at 3.54 Å)", "I3": "6 Ba (2 at 3.52, 2 at 3.57 and 2 at 3.59 Å)"}, "lowest_mixture_of_other_formulas": [{"formula": "TlBa5I4", "space_group": "I4/m", "share_of_atoms": 0.833, "formation_energy_eV_per_atom": -1.427, "structure_is_from": "Alexandria"}, {"formula": "BaI2", "space_group": "Pnma", "share_of_atoms": 0.125, "formation_energy_eV_per_atom": -2.096, "structure_is_from": "the Materials Project"}, {"formula": "Ba", "share_of_atoms": 0.042}], "energy_above_that_mixture_meV_per_atom": -4}, "notes_on_the_results": {"notes": ["Through its 5 I, each Ba shares edges with 8 Ba, and corners with 9 Ba (Ba–I–Ba 84 to 180°). That count leaves out Tl.", "The formation energy is relative to hcp Tl, bcc Ba and solid I₂.", "The relaxed crystal is itself among the listed phases, one from Alexandria.", "No moments survive from a start with parallel spins."], "on_the_method": {"known_error": "On compounds with a large volume per atom in our tests, it missed measured formation enthalpies by 0.06 eV per atom and volumes by 1.7% on average. Its competing phases and elements may have used any of our builds. Put on one zero, their energies agreed within 0.13 meV per atom in nine of ten, but about one magnetic run in fifty ended in another state."}}, "run_times": {"relaxation_and_ground_state": ["The learned potential PET-MAD, first guess at the structure, which DFT may not use (12 atoms): 9 s on 4 vCPUs (AMD EPYC).", "r²SCAN+rVV10 single point, 3 runs (12 atoms): from 4 s (4×4×4 k-mesh, light settings) to 25 s (3×3×3 k-mesh, spin-polarised) on 16 vCPUs (AMD EPYC), summing to 36 s.", "r²SCAN+rVV10 relaxation, 2 runs (12 atoms): 27 s (80 k-points, 6 steps) and 48 s (192 k-points, 3 steps) on 16 vCPUs (Intel Xeon).", "r²SCAN+rVV10 single point with band energies (12 atoms, 96 k-points, bands at 160 k-points): 13 s on 16 vCPUs (AMD EPYC).", "r²SCAN+rVV10 single point with density of states (12 atoms, 36 k-points, 288-point k-mesh for the density of states): 24 s on 16 vCPUs (Intel Xeon).", "r²SCAN+rVV10+SOC single point with density of states (12 atoms, 36 k-points, 288-point k-mesh for the density of states): 62 s on 16 vCPUs (Intel Xeon).", "Together these used 57 vCPU-minutes."]}}